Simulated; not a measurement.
{"material": "monolayer MoSi₂N₄ on Ru(0001)", "family": "contacts to monolayer semiconductors", "design": {"channel": "MoSi2N4", "contact": "Ru", "face": null}, "system": "monolayer MoSi₂N₄ on Ru(0001)", "channel": "MoSi₂N₄", "contact": "Ru", "contact_structure": "hcp", "contact_face": "(0001)", "method": "One unstrained sheet on a slab of the contact, relaxed in r²SCAN+rVV10 by our DFT code, with 0.1 eV of Gaussian smearing, from a structure that the learned potential PET-MAD had chosen and relaxed. The free sheet's HSE06 band edges, with spin–orbit shifts from r²SCAN in VASP, are placed by the electrostatic potential at the sheet's innermost atoms. The values are the cells' weighted mean.", "check_against_measurements": {"summary": "Against published spectra of 18 monolayers on clean conductors (such as those of Bruix et al.), hole barriers were 0.20 eV off (root mean square, and 0.64 at worst), and the change from one channel to another 0.13 eV off, while three monolayer transistors' electron barriers (Xing et al. and Liu et al.) were 0.16 to 0.63 eV under the calculated ones. The change from one contact to another is much less sure: in those spectra it was 0.23 eV off, no better than predicting no change (0.20), and in devices, mostly of thicker flakes that were calculated as one sheet, it was 0.34 eV off against 0.42, a gain that rests on one laboratory's series, with only 5 of 14 large calculated changes measured at half their size or more. One more measured contact gave no result, as its relaxation didn't settle. A later comparison, with one spectrum each of MoSSe, WSSe, PtTe₂, phosphorene, arsenene and PbI₂ (such as that of Sakano et al.), was worse: their hole barriers were 0.38 eV off (0.73 for phosphorene), and a change of channel 0.41 eV, against 0.73 for predicting none. Beyond those, only the dichalcogenides of Mo and W, PtSe₂, InSe and GaSe were compared. The other properties, the metallic compounds and most of the other contacts weren't.", "properties": {"electron barrier": {"bar": "missed, with an error of 0.23 eV in a change of contact in spectra, against 0.20 for predicting no change, though it met the bar in devices and, over all the spectra, for a change of channel", "least_change_taken_as_resolved": "0.45 eV"}, "hole barrier": {"bar": "missed, with an error of 0.23 eV in a change of contact in spectra, against 0.20 for predicting no change, though it met the bar in devices and, over all the spectra, for a change of channel", "least_change_taken_as_resolved": "0.45 eV"}}, "failed": {"a barrier's change between two contacts, against spectra": "an error in a change of 0.23 eV, against a bar of 0.40 and 0.20 for predicting no change, though it beat that against devices"}}, "limits": "This is an ideal, clean and static contact to an undoped sheet, unlike a metal that is evaporated straight onto one. The free sheet's edges are moved rigidly, which leaves out the contact's screening of the gap and the mixing of their states. Barriers read from transistors can be far lower. Only pure Fe, Co and Ni have spin, and no charge density wave is looked for, though a contact's free top layer can relax into one. The sheet can shift one thin slab's work function by up to about 0.3 eV.", "definitions": "The electron barrier is the sheet's conduction edge less the Fermi level, and the hole barrier the Fermi level less its valence edge. The spacing is between the two facing planes of atoms. The work of separation parts the two without letting either relax.", "free_sheet": {"structure": "MoSi₂N₄ type (α₁)", "lattice_A": [2.889, 2.889], "ionisation_energy_eV": 5.873, "electron_affinity_eV": 3.496}, "values": {"electron_barrier_eV": 0.324, "hole_barrier_eV": 2.053, "work_function_of_slab_underside_eV": 4.998, "vacuum_level_change_on_adding_sheet_eV": -1.183, "rigid_work_of_separation_J_per_m2": 0.503, "spacing_between_outer_planes_A": 3.096}, "cells": [{"contact_thickness": "5 planes", "contact_strains": [0.0295, 0.0295], "area_A2": 86.75, "weight": 0.5, "values": {"electron_barrier_eV": 0.268, "hole_barrier_eV": 2.109, "work_function_of_slab_underside_eV": 4.983, "vacuum_level_change_on_adding_sheet_eV": -1.223, "rigid_work_of_separation_J_per_m2": 0.514, "spacing_between_outer_planes_A": 3.061}, "largest_force_eV_per_A": 0.024, "structure_from_learned_potential": {"cell_A": [[0.0, 10.009, 0.0], [-8.668, -5.004, 0.0], [0.0, 0.0, 31.779]], "symbols": ["Mo", "N", "Si", "N", "N", "Si", "N", "Mo", "N", "Si", "N", "N", "Si", "N", "Mo", "N", "Si", "N", "N", "Si", "N", "Mo", "N", "Si", "N", "N", "Si", "N", "Mo", "N", "Si", "N", "N", "Si", "N", "Mo", "N", "Si", "N", "N", "Si", "N", "Mo", "N", "Si", "N", "N", "Si", "N", "Mo", "N", "Si", "N", "N", "Si", "N", "Mo", "N", "Si", "N", "N", "Si", "N", "Mo", "N", "Si", "N", "N", "Si", "N", "Mo", "N", "Si", "N", "N", "Si", "N", "Mo", "N", "Si", "N", "N", "Si", "N", "Ru", "Ru", "Ru", "Ru", "Ru", "Ru", "Ru", "Ru", "Ru", "Ru", "Ru", "Ru", "Ru", "Ru", "Ru", "Ru", "Ru", "Ru", "Ru", "Ru", "Ru", "Ru", "Ru", "Ru", "Ru", "Ru", "Ru", "Ru", "Ru", "Ru", "Ru", "Ru", "Ru", "Ru", "Ru", "Ru", "Ru", "Ru", "Ru", "Ru", "Ru", "Ru", "Ru", "Ru", "Ru", "Ru", "Ru", "Ru", "Ru", "Ru", "Ru", "Ru", "Ru", "Ru", "Ru", "Ru", "Ru", "Ru", "Ru", "Ru", "Ru", "Ru", "Ru", "Ru", "Ru"], "positions_A": [[-15.127, 1.063, 21.28], [-15.135, 2.734, 22.538], [-15.133, 2.73, 24.274], [-13.688, 1.896, 24.779], [-15.121, 2.74, 20.017], [-15.121, 2.738, 18.316], [-13.669, 1.888, 17.793], [-12.244, 1.06, 21.289], [-12.243, 2.731, 22.545], [-12.243, 2.73, 24.279], [-10.796, 1.896, 24.779], [-12.243, 2.731, 20.034], [-12.242, 2.73, 18.336], [-10.799, 1.92, 17.79], [-13.688, 3.567, 21.289], [-13.691, 5.236, 22.537], [-13.688, 5.234, 24.274], [-12.243, 4.401, 24.778], [-13.698, 5.23, 20.006], [-13.705, 5.219, 18.304], [-12.257, 4.385, 17.79], [-15.136, 6.07, 21.273], [-15.132, 7.735, 22.531], [-15.132, 7.735, 24.27], [-13.688, 6.902, 24.775], [-15.132, 7.735, 19.984], [-15.128, 7.733, 18.277], [-13.697, 6.872, 17.733], [-10.794, 3.564, 21.288], [-10.796, 5.234, 22.538], [-10.798, 5.233, 24.274], [-9.353, 4.399, 24.776], [-10.797, 5.219, 20.016], [-10.794, 5.218, 18.315], [-9.325, 4.425, 17.763], [-12.244, 6.061, 21.278], [-12.244, 7.732, 22.534], [-12.243, 7.735, 24.271], [-10.798, 6.902, 24.776], [-12.253, 7.721, 20.004], [-12.242, 7.705, 18.301], [-10.796, 6.872, 17.785], [-13.688, 8.563, 21.275], [-13.689, 10.234, 22.538], [-13.688, 10.236, 24.274], [-12.242, 9.403, 24.776], [-13.681, 10.231, 20.01], [-13.667, 10.226, 18.308], [-12.23, 9.369, 17.768], [-7.903, 3.566, 21.274], [-7.906, 5.235, 22.534], [-7.909, 5.232, 24.272], [-6.465, 4.398, 24.776], [-7.89, 5.232, 20.003], [-7.879, 5.246, 18.3], [-6.431, 4.398, 17.734], [-9.348, 6.066, 21.274], [-9.354, 7.736, 22.533], [-9.354, 7.735, 24.271], [-7.91, 6.901, 24.776], [-9.353, 7.738, 20.003], [-9.353, 7.735, 18.299], [-7.884, 6.914, 17.784], [-10.801, 8.566, 21.275], [-10.799, 10.236, 22.538], [-10.798, 10.236, 24.274], [-9.352, 9.403, 24.775], [-10.811, 10.246, 20.016], [-10.81, 10.244, 18.316], [-9.379, 9.419, 17.778], [-7.911, 8.574, 21.275], [-7.912, 10.241, 22.533], [-7.909, 10.237, 24.271], [-6.464, 9.404, 24.776], [-7.917, 10.254, 20.0], [-7.933, 10.253, 18.296], [-6.499, 9.408, 17.76], [-9.356, 11.076, 21.278], [-9.35, 12.742, 22.537], [-9.353, 12.739, 24.274], [-7.907, 11.905, 24.775], [-9.349, 12.75, 20.006], [-9.35, 12.762, 18.304], [-7.92, 11.93, 17.73], [-0.07, -0.058, 15.312], [-0.663, 2.69, 15.26], [-2.661, 0.841, 15.285], [-4.623, -1.129, 15.285], [-6.726, -3.108, 15.286], [-1.272, 5.342, 15.291], [-3.352, 3.55, 15.306], [-5.283, 1.596, 15.344], [-7.242, -0.409, 15.315], [-2.003, 8.03, 15.288], [-4.035, 6.182, 15.283], [-6.072, 4.262, 15.343], [-7.987, 2.243, 15.346], [-1.556, -0.385, 13.274], [-2.222, 2.31, 13.274], [-4.223, 0.385, 13.274], [-6.223, -1.54, 13.274], [-8.223, -3.465, 13.274], [-2.889, 5.004, 13.274], [-4.89, 3.08, 13.274], [-6.89, 1.155, 13.274], [-0.222, 4.234, 13.274], [-3.556, 7.699, 13.274], [-5.556, 5.774, 13.274], [-7.557, 3.85, 13.274], [-0.889, 6.929, 13.274], [0.0, 0.0, 11.149], [-0.667, 2.695, 11.149], [-2.667, 0.77, 11.149], [-4.667, -1.155, 11.149], [-6.668, -3.08, 11.149], [-1.334, 5.389, 11.149], [-3.334, 3.465, 11.149], [-5.334, 1.54, 11.149], [-7.334, -0.385, 11.149], [-2.0, 8.084, 11.149], [-4.0, 6.159, 11.149], [-6.001, 4.234, 11.149], [-8.001, 2.31, 11.149], [-1.556, -0.385, 9.025], [-2.222, 2.31, 9.025], [-4.223, 0.385, 9.025], [-6.223, -1.54, 9.025], [-8.223, -3.465, 9.025], [-2.889, 5.004, 9.025], [-4.89, 3.08, 9.025], [-6.89, 1.155, 9.025], [-0.222, 4.234, 9.025], [-3.556, 7.699, 9.025], [-5.556, 5.774, 9.025], [-7.557, 3.85, 9.025], [-0.889, 6.929, 9.025], [0.0, 0.0, 7.0], [-0.667, 2.695, 7.0], [-2.667, 0.77, 7.0], [-4.667, -1.155, 7.0], [-6.668, -3.08, 7.0], [-1.334, 5.389, 7.0], [-3.334, 3.465, 7.0], [-5.334, 1.54, 7.0], [-7.334, -0.385, 7.0], [-2.0, 8.084, 7.0], [-4.0, 6.159, 7.0], [-6.001, 4.234, 7.0], [-8.001, 2.31, 7.0]]}, "structure_after_dft": {"cell_A": [[0.0, 10.009, 0.0], [-8.668, -5.004, 0.0], [0.0, 0.0, 31.779]], "symbols": ["Mo", "N", "Si", "N", "N", "Si", "N", "Mo", "N", "Si", "N", "N", "Si", "N", "Mo", "N", "Si", "N", "N", "Si", "N", "Mo", "N", "Si", "N", "N", "Si", "N", "Mo", "N", "Si", "N", "N", "Si", "N", "Mo", "N", "Si", "N", "N", "Si", "N", "Mo", "N", "Si", "N", "N", "Si", "N", "Mo", "N", "Si", "N", "N", "Si", "N", "Mo", "N", "Si", "N", "N", "Si", "N", "Mo", "N", "Si", "N", "N", "Si", "N", "Mo", "N", "Si", "N", "N", "Si", "N", "Mo", "N", "Si", "N", "N", "Si", "N", "Ru", "Ru", "Ru", "Ru", "Ru", "Ru", "Ru", "Ru", "Ru", "Ru", "Ru", "Ru", "Ru", "Ru", "Ru", "Ru", "Ru", "Ru", "Ru", "Ru", "Ru", "Ru", "Ru", "Ru", "Ru", "Ru", "Ru", "Ru", "Ru", "Ru", "Ru", "Ru", "Ru", "Ru", "Ru", "Ru", "Ru", "Ru", "Ru", "Ru", "Ru", "Ru", "Ru", "Ru", "Ru", "Ru", "Ru", "Ru", "Ru", "Ru", "Ru", "Ru", "Ru", "Ru", "Ru", "Ru", "Ru", "Ru", "Ru", "Ru", "Ru", "Ru", "Ru", "Ru", "Ru"], "positions_A": [[-15.151, 1.038, 21.478], [-15.153, 2.706, 22.723], [-15.152, 2.705, 24.458], [-13.708, 1.871, 24.954], [-15.15, 2.708, 20.235], [-15.151, 2.708, 18.503], [-13.705, 1.871, 18.017], [-12.264, 1.037, 21.48], [-12.263, 2.705, 22.725], [-12.263, 2.705, 24.459], [-10.818, 1.871, 24.954], [-12.263, 2.705, 20.238], [-12.263, 2.706, 18.506], [-10.818, 1.875, 18.016], [-13.707, 3.54, 21.48], [-13.708, 5.209, 22.722], [-13.708, 5.208, 24.457], [-12.263, 4.374, 24.954], [-13.709, 5.208, 20.23], [-13.711, 5.205, 18.496], [-12.265, 4.371, 18.016], [-15.153, 6.043, 21.475], [-15.152, 7.71, 22.72], [-15.152, 7.709, 24.456], [-13.708, 6.876, 24.953], [-15.152, 7.71, 20.222], [-15.151, 7.71, 18.486], [-13.711, 6.869, 17.99], [-10.817, 3.539, 21.48], [-10.818, 5.207, 22.723], [-10.818, 5.207, 24.458], [-9.374, 4.373, 24.954], [-10.817, 5.204, 20.235], [-10.816, 5.205, 18.503], [-9.366, 4.38, 18.009], [-12.263, 6.04, 21.478], [-12.264, 7.709, 22.722], [-12.263, 7.709, 24.457], [-10.819, 6.876, 24.954], [-12.266, 7.706, 20.23], [-12.264, 7.703, 18.496], [-10.817, 6.87, 18.018], [-13.708, 8.543, 21.476], [-13.708, 10.21, 22.723], [-13.708, 10.211, 24.458], [-12.263, 9.377, 24.954], [-13.707, 10.211, 20.231], [-13.703, 10.21, 18.497], [-12.26, 9.37, 18.009], [-7.927, 3.539, 21.476], [-7.928, 5.207, 22.722], [-7.929, 5.207, 24.457], [-6.485, 4.373, 24.953], [-7.924, 5.207, 20.23], [-7.922, 5.21, 18.497], [-6.475, 4.374, 17.992], [-9.372, 6.041, 21.478], [-9.374, 7.71, 22.723], [-9.374, 7.709, 24.458], [-7.929, 6.875, 24.954], [-9.374, 7.71, 20.236], [-9.374, 7.71, 18.504], [-7.925, 6.88, 18.019], [-10.82, 8.543, 21.478], [-10.818, 10.211, 22.723], [-10.818, 10.212, 24.458], [-9.373, 9.378, 24.954], [-10.821, 10.213, 20.235], [-10.821, 10.212, 18.503], [-9.379, 9.38, 18.017], [-7.929, 8.546, 21.478], [-7.929, 10.213, 22.722], [-7.929, 10.212, 24.457], [-6.485, 9.378, 24.954], [-7.93, 10.217, 20.229], [-7.934, 10.217, 18.496], [-6.493, 9.38, 18.007], [-9.374, 11.047, 21.478], [-9.372, 12.714, 22.723], [-9.373, 12.714, 24.457], [-7.929, 11.88, 24.953], [-9.372, 12.715, 20.23], [-9.373, 12.719, 18.496], [-7.932, 11.887, 17.991], [-0.015, -0.002, 14.948], [-0.666, 2.692, 14.929], [-2.671, 0.795, 14.94], [-4.664, -1.144, 14.941], [-6.685, -3.098, 14.939], [-1.311, 5.381, 14.94], [-3.33, 3.478, 14.948], [-5.306, 1.541, 14.968], [-7.321, -0.395, 14.951], [-1.995, 8.077, 14.941], [-4.008, 6.156, 14.94], [-6.019, 4.261, 14.966], [-8.016, 2.283, 14.968], [-1.556, -0.385, 12.942], [-2.222, 2.31, 12.942], [-4.223, 0.385, 12.942], [-6.223, -1.54, 12.942], [-8.223, -3.465, 12.942], [-2.889, 5.004, 12.942], [-4.89, 3.08, 12.942], [-6.89, 1.155, 12.942], [-0.222, 4.234, 12.942], [-3.556, 7.699, 12.942], [-5.556, 5.774, 12.942], [-7.557, 3.85, 12.942], [-0.889, 6.929, 12.942], [0.0, 0.0, 10.827], [-0.667, 2.695, 10.827], [-2.667, 0.77, 10.827], [-4.667, -1.155, 10.827], [-6.668, -3.08, 10.827], [-1.334, 5.389, 10.827], [-3.334, 3.465, 10.827], [-5.334, 1.54, 10.827], [-7.334, -0.385, 10.827], [-2.0, 8.084, 10.827], [-4.0, 6.159, 10.827], [-6.001, 4.234, 10.827], [-8.001, 2.31, 10.827], [-1.556, -0.385, 8.718], [-2.222, 2.31, 8.718], [-4.223, 0.385, 8.718], [-6.223, -1.54, 8.718], [-8.223, -3.465, 8.718], [-2.889, 5.004, 8.718], [-4.89, 3.08, 8.718], [-6.89, 1.155, 8.718], [-0.222, 4.234, 8.718], [-3.556, 7.699, 8.718], [-5.556, 5.774, 8.718], [-7.557, 3.85, 8.718], [-0.889, 6.929, 8.718], [0.0, 0.0, 6.712], [-0.667, 2.695, 6.712], [-2.667, 0.77, 6.712], [-4.667, -1.155, 6.712], [-6.668, -3.08, 6.712], [-1.334, 5.389, 6.712], [-3.334, 3.465, 6.712], [-5.334, 1.54, 6.712], [-7.334, -0.385, 6.712], [-2.0, 8.084, 6.712], [-4.0, 6.159, 6.712], [-6.001, 4.234, 6.712], [-8.001, 2.31, 6.712]]}}, {"contact_thickness": "6 planes", "contact_strains": [0.0295, 0.0295], "area_A2": 86.75, "weight": 0.5, "values": {"electron_barrier_eV": 0.38, "hole_barrier_eV": 1.997, "work_function_of_slab_underside_eV": 5.013, "vacuum_level_change_on_adding_sheet_eV": -1.143, "rigid_work_of_separation_J_per_m2": 0.491, "spacing_between_outer_planes_A": 3.131}, "largest_force_eV_per_A": 0.035, "structure_from_learned_potential": {"cell_A": [[0.0, 10.009, 0.0], [-8.668, -5.004, 0.0], [0.0, 0.0, 33.889]], "symbols": ["Mo", "N", "Si", "N", "N", "Si", "N", "Mo", "N", "Si", "N", "N", "Si", "N", "Mo", "N", "Si", "N", "N", "Si", "N", "Mo", "N", "Si", "N", "N", "Si", "N", "Mo", "N", "Si", "N", "N", "Si", "N", "Mo", "N", "Si", "N", "N", "Si", "N", "Mo", "N", "Si", "N", "N", "Si", "N", "Mo", "N", "Si", "N", "N", "Si", "N", "Mo", "N", "Si", "N", "N", "Si", "N", "Mo", "N", "Si", "N", "N", "Si", "N", "Mo", "N", "Si", "N", "N", "Si", "N", "Mo", "N", "Si", "N", "N", "Si", "N", "Ru", "Ru", "Ru", "Ru", "Ru", "Ru", "Ru", "Ru", "Ru", "Ru", "Ru", "Ru", "Ru", "Ru", "Ru", "Ru", "Ru", "Ru", "Ru", "Ru", "Ru", "Ru", "Ru", "Ru", "Ru", "Ru", "Ru", "Ru", "Ru", "Ru", "Ru", "Ru", "Ru", "Ru", "Ru", "Ru", "Ru", "Ru", "Ru", "Ru", "Ru", "Ru", "Ru", "Ru", "Ru", "Ru", "Ru", "Ru", "Ru", "Ru", "Ru", "Ru", "Ru", "Ru", "Ru", "Ru", "Ru", "Ru", "Ru", "Ru", "Ru", "Ru", "Ru", "Ru", "Ru", "Ru", "Ru", "Ru", "Ru", "Ru", "Ru", "Ru", "Ru", "Ru", "Ru", "Ru", "Ru", "Ru"], "positions_A": [[-15.125, 1.063, 23.39], [-15.133, 2.733, 24.648], [-15.131, 2.73, 26.384], [-13.686, 1.896, 26.888], [-15.119, 2.74, 22.127], [-15.119, 2.738, 20.426], [-13.667, 1.888, 19.902], [-12.242, 1.06, 23.399], [-12.241, 2.731, 24.655], [-12.241, 2.73, 26.389], [-10.794, 1.896, 26.888], [-12.241, 2.731, 22.144], [-12.24, 2.73, 20.446], [-10.797, 1.919, 19.899], [-13.686, 3.567, 23.399], [-13.689, 5.236, 24.647], [-13.686, 5.233, 26.384], [-12.241, 4.4, 26.888], [-13.696, 5.23, 22.117], [-13.702, 5.219, 20.414], [-12.254, 4.385, 19.9], [-15.134, 6.07, 23.383], [-15.13, 7.735, 24.641], [-15.13, 7.734, 26.38], [-13.685, 6.902, 26.885], [-15.13, 7.735, 22.094], [-15.126, 7.733, 20.386], [-13.695, 6.872, 19.843], [-10.792, 3.564, 23.398], [-10.794, 5.234, 24.648], [-10.796, 5.233, 26.384], [-9.35, 4.399, 26.886], [-10.794, 5.219, 22.126], [-10.792, 5.218, 20.425], [-9.323, 4.425, 19.873], [-12.242, 6.061, 23.388], [-12.242, 7.731, 24.644], [-12.241, 7.734, 26.381], [-10.796, 6.902, 26.885], [-12.251, 7.721, 22.114], [-12.24, 7.704, 20.411], [-10.794, 6.872, 19.894], [-13.686, 8.563, 23.385], [-13.687, 10.234, 24.648], [-13.686, 10.236, 26.384], [-12.24, 9.403, 26.886], [-13.679, 10.231, 22.12], [-13.665, 10.226, 20.418], [-12.228, 9.369, 19.877], [-7.901, 3.566, 23.384], [-7.904, 5.234, 24.644], [-7.907, 5.232, 26.381], [-6.463, 4.398, 26.885], [-7.888, 5.232, 22.113], [-7.877, 5.245, 20.41], [-6.429, 4.397, 19.843], [-9.346, 6.066, 23.384], [-9.352, 7.736, 24.642], [-9.352, 7.735, 26.38], [-7.907, 6.901, 26.885], [-9.351, 7.738, 22.113], [-9.35, 7.735, 20.409], [-7.882, 6.914, 19.893], [-10.799, 8.565, 23.385], [-10.797, 10.235, 24.648], [-10.796, 10.236, 26.384], [-9.35, 9.403, 26.885], [-10.809, 10.246, 22.126], [-10.808, 10.244, 20.426], [-9.377, 9.418, 19.888], [-7.908, 8.574, 23.385], [-7.91, 10.241, 24.643], [-7.907, 10.237, 26.381], [-6.462, 9.404, 26.886], [-7.915, 10.254, 22.11], [-7.931, 10.253, 20.407], [-6.497, 9.408, 19.871], [-9.354, 11.075, 23.388], [-9.348, 12.741, 24.647], [-9.35, 12.739, 26.384], [-7.905, 11.905, 26.885], [-9.347, 12.75, 22.116], [-9.348, 12.761, 20.414], [-7.918, 11.929, 19.84], [-0.069, -0.058, 17.42], [-0.664, 2.69, 17.368], [-2.662, 0.841, 17.392], [-4.624, -1.13, 17.393], [-6.726, -3.108, 17.394], [-1.272, 5.343, 17.399], [-3.352, 3.55, 17.414], [-5.283, 1.595, 17.452], [-7.243, -0.409, 17.422], [-2.003, 8.031, 17.396], [-4.034, 6.181, 17.391], [-6.071, 4.262, 17.451], [-7.987, 2.243, 17.454], [-1.556, -0.385, 15.384], [-2.222, 2.31, 15.384], [-4.223, 0.385, 15.384], [-6.223, -1.54, 15.384], [-8.223, -3.465, 15.384], [-2.889, 5.004, 15.384], [-4.89, 3.08, 15.384], [-6.89, 1.155, 15.384], [-0.222, 4.234, 15.384], [-3.556, 7.699, 15.384], [-5.556, 5.774, 15.384], [-7.557, 3.85, 15.384], [-0.889, 6.929, 15.384], [0.0, 0.0, 13.247], [-0.667, 2.695, 13.247], [-2.667, 0.77, 13.247], [-4.667, -1.155, 13.247], [-6.668, -3.08, 13.247], [-1.334, 5.389, 13.247], [-3.334, 3.465, 13.247], [-5.334, 1.54, 13.247], [-7.334, -0.385, 13.247], [-2.0, 8.084, 13.247], [-4.0, 6.159, 13.247], [-6.001, 4.234, 13.247], [-8.001, 2.31, 13.247], [-1.556, -0.385, 11.158], [-2.222, 2.31, 11.158], [-4.223, 0.385, 11.158], [-6.223, -1.54, 11.158], [-8.223, -3.465, 11.158], [-2.889, 5.004, 11.158], [-4.89, 3.08, 11.158], [-6.89, 1.155, 11.158], [-0.222, 4.234, 11.158], [-3.556, 7.699, 11.158], [-5.556, 5.774, 11.158], [-7.557, 3.85, 11.158], [-0.889, 6.929, 11.158], [0.0, 0.0, 9.024], [-0.667, 2.695, 9.024], [-2.667, 0.77, 9.024], [-4.667, -1.155, 9.024], [-6.668, -3.08, 9.024], [-1.334, 5.389, 9.024], [-3.334, 3.465, 9.024], [-5.334, 1.54, 9.024], [-7.334, -0.385, 9.024], [-2.0, 8.084, 9.024], [-4.0, 6.159, 9.024], [-6.001, 4.234, 9.024], [-8.001, 2.31, 9.024], [-1.556, -0.385, 7.0], [-2.222, 2.31, 7.0], [-4.223, 0.385, 7.0], [-6.223, -1.54, 7.0], [-8.223, -3.465, 7.0], [-2.889, 5.004, 7.0], [-4.89, 3.08, 7.0], [-6.89, 1.155, 7.0], [-0.222, 4.234, 7.0], [-3.556, 7.699, 7.0], [-5.556, 5.774, 7.0], [-7.557, 3.85, 7.0], [-0.889, 6.929, 7.0]]}, "structure_after_dft": {"cell_A": [[0.0, 10.009, 0.0], [-8.668, -5.004, 0.0], [0.0, 0.0, 33.889]], "symbols": ["Mo", "N", "Si", "N", "N", "Si", "N", "Mo", "N", "Si", "N", "N", "Si", "N", "Mo", "N", "Si", "N", "N", "Si", "N", "Mo", "N", "Si", "N", "N", "Si", "N", "Mo", "N", "Si", "N", "N", "Si", "N", "Mo", "N", "Si", "N", "N", "Si", "N", "Mo", "N", "Si", "N", "N", "Si", "N", "Mo", "N", "Si", "N", "N", "Si", "N", "Mo", "N", "Si", "N", "N", "Si", "N", "Mo", "N", "Si", "N", "N", "Si", "N", "Mo", "N", "Si", "N", "N", "Si", "N", "Mo", "N", "Si", "N", "N", "Si", "N", "Ru", "Ru", "Ru", "Ru", "Ru", "Ru", "Ru", "Ru", "Ru", "Ru", "Ru", "Ru", "Ru", "Ru", "Ru", "Ru", "Ru", "Ru", "Ru", "Ru", "Ru", "Ru", "Ru", "Ru", "Ru", "Ru", "Ru", "Ru", "Ru", "Ru", "Ru", "Ru", "Ru", "Ru", "Ru", "Ru", "Ru", "Ru", "Ru", "Ru", "Ru", "Ru", "Ru", "Ru", "Ru", "Ru", "Ru", "Ru", "Ru", "Ru", "Ru", "Ru", "Ru", "Ru", "Ru", "Ru", "Ru", "Ru", "Ru", "Ru", "Ru", "Ru", "Ru", "Ru", "Ru", "Ru", "Ru", "Ru", "Ru", "Ru", "Ru", "Ru", "Ru", "Ru", "Ru", "Ru", "Ru", "Ru"], "positions_A": [[-15.147, 1.038, 23.635], [-15.148, 2.706, 24.88], [-15.148, 2.705, 26.615], [-13.704, 1.871, 27.111], [-15.146, 2.708, 22.392], [-15.147, 2.708, 20.659], [-13.701, 1.872, 20.173], [-12.259, 1.037, 23.637], [-12.259, 2.706, 24.881], [-12.259, 2.705, 26.615], [-10.814, 1.871, 27.111], [-12.258, 2.706, 22.394], [-12.258, 2.706, 20.661], [-10.814, 1.874, 20.172], [-13.703, 3.541, 23.636], [-13.704, 5.209, 24.879], [-13.704, 5.208, 26.614], [-12.259, 4.374, 27.111], [-13.704, 5.208, 22.388], [-13.706, 5.206, 20.654], [-12.26, 4.372, 20.172], [-15.148, 6.043, 23.633], [-15.148, 7.71, 24.878], [-15.148, 7.71, 26.613], [-13.704, 6.876, 27.11], [-15.148, 7.71, 22.382], [-15.147, 7.71, 20.645], [-13.706, 6.871, 20.151], [-10.813, 3.539, 23.637], [-10.814, 5.208, 24.88], [-10.814, 5.208, 26.615], [-9.37, 4.374, 27.11], [-10.813, 5.206, 22.392], [-10.812, 5.206, 20.659], [-9.364, 4.378, 20.167], [-12.259, 6.041, 23.635], [-12.26, 7.709, 24.879], [-12.259, 7.71, 26.614], [-10.814, 6.876, 27.11], [-12.261, 7.707, 22.388], [-12.259, 7.705, 20.654], [-10.813, 6.872, 20.174], [-13.704, 8.543, 23.633], [-13.704, 10.211, 24.88], [-13.704, 10.212, 26.614], [-12.259, 9.378, 27.11], [-13.703, 10.212, 22.389], [-13.7, 10.211, 20.655], [-12.257, 9.372, 20.166], [-7.924, 3.54, 23.633], [-7.924, 5.207, 24.879], [-7.925, 5.207, 26.614], [-6.48, 4.373, 27.11], [-7.92, 5.207, 22.388], [-7.919, 5.21, 20.655], [-6.473, 4.374, 20.152], [-9.368, 6.041, 23.635], [-9.37, 7.71, 24.88], [-9.37, 7.71, 26.614], [-7.925, 6.876, 27.11], [-9.369, 7.71, 22.393], [-9.369, 7.711, 20.66], [-7.921, 6.879, 20.174], [-10.815, 8.544, 23.635], [-10.814, 10.212, 24.88], [-10.814, 10.212, 26.615], [-9.369, 9.378, 27.11], [-10.816, 10.213, 22.392], [-10.816, 10.213, 20.659], [-9.374, 9.38, 20.173], [-7.925, 8.546, 23.635], [-7.925, 10.213, 24.879], [-7.925, 10.212, 26.614], [-6.48, 9.378, 27.11], [-7.926, 10.216, 22.388], [-7.929, 10.216, 20.654], [-6.487, 9.381, 20.165], [-9.37, 11.047, 23.635], [-9.368, 12.715, 24.879], [-9.369, 12.714, 26.614], [-7.925, 11.88, 27.11], [-9.368, 12.715, 22.388], [-9.369, 12.718, 20.654], [-7.927, 11.886, 20.151], [-0.015, -0.001, 17.034], [-0.666, 2.694, 17.021], [-2.666, 0.784, 17.028], [-4.665, -1.152, 17.03], [-6.68, -3.086, 17.028], [-1.322, 5.38, 17.029], [-3.327, 3.477, 17.034], [-5.322, 1.548, 17.051], [-7.325, -0.397, 17.035], [-2.001, 8.082, 17.03], [-4.003, 6.16, 17.029], [-6.014, 4.242, 17.049], [-8.003, 2.296, 17.05], [-1.556, -0.385, 15.036], [-2.222, 2.31, 15.036], [-4.223, 0.385, 15.036], [-6.223, -1.54, 15.036], [-8.223, -3.465, 15.036], [-2.889, 5.004, 15.036], [-4.89, 3.08, 15.036], [-6.89, 1.155, 15.036], [-0.222, 4.234, 15.036], [-3.556, 7.699, 15.036], [-5.556, 5.774, 15.036], [-7.557, 3.85, 15.036], [-0.889, 6.929, 15.036], [0.0, 0.0, 12.936], [-0.667, 2.695, 12.936], [-2.667, 0.77, 12.936], [-4.667, -1.155, 12.936], [-6.668, -3.08, 12.936], [-1.334, 5.389, 12.936], [-3.334, 3.465, 12.936], [-5.334, 1.54, 12.936], [-7.334, -0.385, 12.936], [-2.0, 8.084, 12.936], [-4.0, 6.159, 12.936], [-6.001, 4.234, 12.936], [-8.001, 2.31, 12.936], [-1.556, -0.385, 10.828], [-2.222, 2.31, 10.828], [-4.223, 0.385, 10.828], [-6.223, -1.54, 10.828], [-8.223, -3.465, 10.828], [-2.889, 5.004, 10.828], [-4.89, 3.08, 10.828], [-6.89, 1.155, 10.828], [-0.222, 4.234, 10.828], [-3.556, 7.699, 10.828], [-5.556, 5.774, 10.828], [-7.557, 3.85, 10.828], [-0.889, 6.929, 10.828], [0.0, 0.0, 8.729], [-0.667, 2.695, 8.729], [-2.667, 0.77, 8.729], [-4.667, -1.155, 8.729], [-6.668, -3.08, 8.729], [-1.334, 5.389, 8.729], [-3.334, 3.465, 8.729], [-5.334, 1.54, 8.729], [-7.334, -0.385, 8.729], [-2.0, 8.084, 8.729], [-4.0, 6.159, 8.729], [-6.001, 4.234, 8.729], [-8.001, 2.31, 8.729], [-1.556, -0.385, 6.729], [-2.222, 2.31, 6.729], [-4.223, 0.385, 6.729], [-6.223, -1.54, 6.729], [-8.223, -3.465, 6.729], [-2.889, 5.004, 6.729], [-4.89, 3.08, 6.729], [-6.89, 1.155, 6.729], [-0.222, 4.234, 6.729], [-3.556, 7.699, 6.729], [-5.556, 5.774, 6.729], [-7.557, 3.85, 6.729], [-0.889, 6.929, 6.729]]}}], "run_times": ["starting structure from the learned potential PET-MAD, 2 runs (149 to 162 atoms): 123 to 132 s each on 16 vCPUs (AMD EPYC).", "r²SCAN+rVV10 relaxation in our DFT code, 2 runs (149 to 162 atoms): 966 to 1,626 s each on 60 vCPUs (AMD EPYC, Intel Xeon).", "r²SCAN+rVV10 single point in our DFT code, 2 runs (149 to 162 atoms): 198 to 318 s each on 60 vCPUs (AMD EPYC, Intel Xeon).", "r²SCAN+rVV10 single points on the whole and its two parts in our DFT code, 2 runs (149 to 162 atoms): 184 to 325 s each on 60 vCPUs (AMD EPYC, Intel Xeon)."]}